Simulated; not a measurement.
{"formula": "Pd2InBi", "space_group": "Pbcm", "property": "band gap", "method": {"name": "HSE06, without phonons or spin–orbit coupling, but for the values that name the coupling", "program": "dft", "known_error": "In our tests HSE06 closed several narrow gaps, of up to 0.3 eV, and an optical one of 0.75 eV. A zero can also be false where the real crystal has a lower symmetry."}, "structure": {"cell": {"a": 8.451, "b": 7.124, "c": 5.662}, "sites": [["Pd", "4c", 0.1132, 0.25, 0], ["Pd", "4c", 0.6309, 0.25, 0], ["In", "4d", 0.1259, 0.5866, 0.25], ["Bi", "4d", 0.3694, 0.088, 0.25]], "relaxed_in": "r²SCAN", "starting_structure": "a calculated one from the Alexandria database"}, "values": {"band_gap_eV": 0.0, "band_gap_with_spin_orbit_eV": 0.0}, "ground_state": {"method": "r²SCAN", "program": "dft", "energy_above_hull_meV_per_atom": 51, "band_gap_eV": 0.0, "band_gap_with_spin_orbit_eV": 0.0, "magnetic_order": "none"}, "notes_on_the_results": {"notes": ["When HSE06 is made self-consistent with spin–orbit coupling, there is still no gap."]}, "run_times": {"this_property": ["HSE06 single point with band energies (16 atoms, 54 k-points, bands at 13 k-points): 1.8 min on 16 vCPUs (Intel Xeon).", "r²SCAN+SOC single point with band energies (16 atoms, 72 k-points, with a search for the band edges over many further k-points): 1.9 min on 16 vCPUs (Intel Xeon).", "HSE06+SOC single point with band energies (16 atoms, 54 k-points, bands at 5 k-points): 26 min on 8 vCPUs (Intel Xeon).", "Together these used 4.4 vCPU-hours."]}}